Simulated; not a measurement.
{"material": "amorphous As₄₀Sb₂₀Te₂₈Se₁₂", "family": "chalcogenide glasses", "design": {"Ge": 0, "As": 40, "Sb": 20, "Si": 0, "Ga": 0, "chalcogens": {"Te": 70, "Se": 30}}, "nominal_atomic_percent": {"As": 40, "Sb": 20, "Te": 28.0, "Se": 12.0}, "method": "One small cell of this glass, which a learned potential quenched from the melt. r²SCAN-D3 in the DFT code relaxed the atoms without spin, in a cell whose volume the potential had set, and HSE06 was run on the result. A gap lies between a cell's highest filled and lowest empty levels at Γ. The gap without tail states leaves about four orbitals per hundred atoms out of each band. The formation energy is from the elements' crystals, with no correction. The quench is many orders of magnitude faster than any real melt's, and the glass has no hydrogen or pores, so a deposited film may be denser or lighter. This composition may crystallise or unmix when it is really melted. In tests r²SCAN-D3 lowered the potential's resting cells by 20 to 75 meV/atom, so the potential's structures are approximate. No glass with Sb and without Ge was compared with measurements. In such selenides this potential has given Sb four Se at 2.72 Å, where measured Ge–Ga–Sb–Se glasses have three at 2.58 Å, so this network may be its artefact.", "check_against_measurements": "None of these values has been checked against measurements.", "atoms_in_the_cell": {"As": 32, "Sb": 16, "Se": 9, "Te": 22}, "shows_crystalline_order": false, "formation_energy_ev_per_atom": 0.054, "r2scan_gap_ev": 0.622, "r2scan_gap_without_tail_states_ev": 1.101, "hse06_gap_ev": 0.907, "hse06_gap_without_tail_states_ev": 1.436, "relaxation": {"converged": true, "steps": 17, "energy_change_ev": -2.148, "largest_force_left_ev_per_angstrom": 0.039}, "structure_from_the_learned_potential": {"cubic_cell_side_angstrom": 13.466, "positions_angstrom": {"As": [[8.342, 6.529, 1.785], [0.962, 6.365, 3.883], [9.261, 13.439, 13.338], [6.99, 10.941, 1.844], [11.907, 12.814, 9.159], [5.594, 3.092, 9.506], [2.277, 11.972, 9.905], [4.172, 0.097, 10.151], [11.703, 7.797, 9.469], [11.799, 6.841, 7.11], [11.616, 10.726, 7.608], [3.893, 1.316, 12.33], [5.362, 3.321, 11.925], [11.997, 13.014, 4.099], [6.181, 8.808, 9.418], [0.624, 7.796, 6.965], [3.356, 10.14, 11.252], [5.967, 12.648, 0.301], [1.683, 6.236, 8.611], [13.435, 9.412, 8.749], [1.924, 2.42, 11.322], [10.604, 5.089, 13.114], [10.742, 10.262, 1.853], [10.706, 2.872, 7.285], [2.62, 13.244, 4.584], [10.785, 6.868, 1.386], [3.683, 8.892, 9.115], [13.076, 1.733, 3.885], [3.05, 4.256, 1.207], [1.84, 6.387, 1.559], [9.942, 0.623, 8.209], [5.349, 5.266, 1.54]], "Sb": [[12.98, 11.769, 1.873], [9.204, 12.408, 2.346], [8.209, 2.434, 0.388], [12.503, 3.423, 10.363], [3.555, 10.966, 3.5], [6.701, 7.044, 5.815], [3.1, 4.769, 11.872], [3.054, 2.181, 8.875], [4.209, 7.641, 1.973], [7.512, 1.135, 5.128], [0.465, 11.945, 5.64], [3.585, 5.201, 6.961], [7.783, 8.202, 13.173], [11.946, 2.968, 1.701], [6.306, 12.776, 8.493], [3.49, 2.914, 3.623]], "Se": [[10.242, 4.176, 9.257], [1.553, 0.891, 2.637], [3.345, 10.983, 7.934], [9.538, 2.73, 2.593], [5.389, 1.035, 6.59], [0.324, 4.271, 8.247], [1.551, 4.217, 4.918], [6.131, 11.568, 3.999], [8.98, 12.787, 6.435]], "Te": [[13.116, 11.05, 11.958], [8.03, 1.024, 10.003], [12.93, 5.665, 12.027], [7.928, 8.345, 3.58], [10.959, 8.739, 5.549], [0.149, 0.58, 7.643], [4.898, 7.648, 12.673], [9.855, 9.637, 9.259], [8.72, 6.138, 11.502], [6.961, 9.623, 7.068], [10.543, 9.809, 12.747], [6.031, 1.361, 1.845], [8.402, 3.561, 6.293], [11.788, 0.703, 13.239], [6.013, 4.389, 3.932], [3.95, 7.577, 5.392], [5.726, 5.649, 8.89], [1.264, 8.841, 12.251], [3.524, 11.74, 0.769], [0.733, 9.642, 3.326], [6.557, 10.895, 10.997], [11.826, 5.627, 3.501]]}}, "structure_relaxed_by_dft": {"cubic_cell_side_angstrom": 13.466, "positions_angstrom": {"As": [[8.522, 6.449, 1.988], [0.964, 6.564, 3.729], [9.104, 0.002, 13.234], [6.895, 11.207, 1.769], [11.703, 13.173, 9.249], [5.927, 3.324, 9.358], [2.439, 11.995, 9.875], [4.236, 0.213, 9.994], [11.837, 7.343, 9.308], [11.749, 6.432, 6.951], [10.953, 10.201, 7.417], [3.859, 1.431, 12.111], [5.587, 3.193, 11.822], [11.921, 12.661, 4.083], [6.309, 8.938, 9.215], [0.44, 7.655, 6.743], [3.545, 10.178, 11.264], [5.676, 12.812, 0.346], [1.447, 6.212, 8.537], [13.089, 9.309, 8.433], [2.211, 2.732, 10.778], [10.709, 5.002, 13.233], [10.598, 10.294, 1.669], [10.687, 3.146, 7.381], [2.42, 13.13, 4.904], [10.973, 6.893, 1.432], [3.756, 9.031, 9.011], [12.922, 1.41, 4.006], [3.222, 4.21, 1.34], [1.937, 6.343, 1.453], [9.97, 0.852, 8.067], [5.443, 5.296, 1.839]], "Sb": [[12.919, 11.585, 1.804], [9.196, 12.49, 2.231], [8.277, 2.482, 0.5], [12.664, 3.076, 10.421], [3.658, 10.969, 3.759], [6.933, 7.463, 5.972], [3.494, 4.886, 11.755], [3.511, 2.31, 8.452], [4.185, 7.664, 2.201], [7.414, 1.569, 5.137], [0.303, 11.663, 5.726], [3.468, 5.352, 6.935], [7.924, 8.098, 13.402], [12.014, 2.668, 1.749], [6.427, 12.723, 8.687], [3.432, 2.951, 3.778]], "Se": [[10.262, 3.944, 9.588], [1.516, 0.735, 2.904], [3.377, 11.12, 7.815], [9.632, 2.683, 2.746], [5.354, 0.862, 6.533], [0.396, 4.036, 8.217], [1.578, 4.352, 4.938], [6.194, 11.872, 3.955], [9.027, 13.204, 6.173]], "Te": [[13.069, 10.994, 11.762], [8.231, 0.974, 10.031], [13.091, 5.264, 12.226], [7.521, 8.459, 3.39], [10.447, 8.274, 5.676], [0.078, 0.401, 7.586], [5.159, 7.526, 12.942], [9.74, 8.865, 9.345], [8.945, 6.184, 11.61], [6.993, 10.132, 6.963], [10.564, 10.09, 12.471], [5.868, 1.587, 1.753], [8.414, 3.924, 6.397], [11.579, 0.734, 13.072], [5.778, 4.555, 4.386], [4.003, 7.859, 5.771], [5.069, 5.85, 9.447], [1.282, 8.815, 11.957], [3.442, 11.644, 0.996], [0.867, 9.495, 3.082], [6.681, 10.869, 10.993], [11.975, 5.543, 3.468]]}}, "run_times": ["a learned potential's quench at 0.5 K/ps in LAMMPS, 4 melts to a run, 4 runs (400 atoms): 6,208 to 6,410 s each on 4 vCPUs (AMD EPYC).", "a learned potential's quench of 6 small cells in LAMMPS (80 atoms): 289 s on 4 vCPUs (AMD EPYC).", "r²SCAN-D3 relaxation, 6 runs (79 to 81 atoms): 177 to 539 s each on 16 vCPUs (AMD EPYC, Intel Xeon).", "r²SCAN-D3 single point, 6 runs (79 to 81 atoms): 7 to 23 s each on 16 vCPUs (AMD EPYC, Intel Xeon).", "HSE06 single point, 6 runs (79 to 81 atoms): 42 to 73 s each on 16 vCPUs (AMD EPYC, Intel Xeon)."]}